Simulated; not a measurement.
{"formula": "C10H5BrO3", "space_group": "P-1", "property": "orbital make-up of the electronic states", "method": {"name": "r²SCAN+rVV10, with Löwdin's projections of the states", "program": "our DFT code", "known_error": "In our tests on 61 crystals, our DFT code and VASP agreed within 0.05 eV on a centre and 1 point on a share nine times in ten, but another choice of orbitals often changes a share by 10 to 60% of itself, and typically moves a centre by 0.1 eV, or by 0.3 for an early metal's d and 0.7 for a metal's p."}, "notes": ["Our DFT code projects the states on free atoms' orbitals, made orthogonal by Löwdin's method, and our own script averages over energy, so counts and shares are approximate.", "A shell's centre is the mean energy of the middle 80% of its filled states, over all its element's atoms, and its marks are the means around their 10% and 90% points. Its count includes its share of the bonds, so a formally empty shell has one too.", "Energies are from the valence-band top, and states are counted down to −12 eV. A shell may have gaps between its marks, so its centre is a mean and needn't be a level. Weight in a distant band can pull a mark far out, and the centre too.", "The shares of the highest filled and the lowest empty state are means over any states that are degenerate with them. Those within 0.3 eV can differ, since a flatter band nearby can outweigh that state.", "The rest of the states lies in shells that aren't named, such as most elements' outer s, or in no orbital, as between the atoms.", "These states are calculated without spin–orbit coupling, which would split Br 4p.", "The remaining notes are on the crystal's structure and ground state.", "In a crystal of molecules, the gap in r²SCAN+rVV10 was typically 35 to 45% narrower than by G₀W₀ in our tests."], "caution": "Some of these results are doubtful; see the notes after them.", "values": {"filled_shells": {"C 2p": {"electrons_per_atom": 2.6, "centre_eV": -5.23, "lower_mark_eV": -9.8, "upper_mark_eV": -1.1}, "H 1s": {"electrons_per_atom": 0.7, "centre_eV": -6.05, "lower_mark_eV": -10.1, "upper_mark_eV": -2.5}, "O 2p": {"electrons_per_atom": 4.3, "centre_eV": -3.88, "lower_mark_eV": -7.6, "upper_mark_eV": -0.4}, "Br 4p": {"electrons_per_atom": 5.0, "centre_eV": -1.99, "lower_mark_eV": -5.2, "upper_mark_eV": -0.4}}, "shares_within_0.3_eV_of_the_valence_band_top_percent": {"O 2p": 53, "C 2p": 27, "Br 4p": 14, "H 1s": 4, "the rest": 2}, "shares_within_0.3_eV_of_the_conduction_band_bottom_percent": {"C 2p": 75, "O 2p": 21, "Br 4p": 1, "the rest": 4}, "shares_of_the_highest_filled_state_percent": {"O 2p": 43, "C 2p": 28, "Br 4p": 24, "H 1s": 2, "the rest": 2}, "shares_of_the_lowest_empty_state_percent": {"C 2p": 74, "O 2p": 22, "the rest": 4}}, "structure": {"cell": {"a": 6.511, "b": 6.762, "c": 10.261, "alpha": 71.81, "beta": 85.69, "gamma": 71.64}, "sites": [["C", "2i", 0.0297, 0.1875, 0.3378], ["C", "2i", 0.0412, 0.3054, 0.6866], ["C", "2i", 0.0651, 0.2691, 0.8342], ["C", "2i", 0.0747, 0.7416, 0.9358], ["C", "2i", 0.1234, 0.7118, 0.0796], ["C", "2i", 0.1395, 0.2013, 0.1088], ["C", "2i", 0.1857, 0.7534, 0.7059], ["C", "2i", 0.1936, 0.1625, 0.2448], ["C", "2i", 0.2393, 0.7191, 0.8405], ["C", "2i", 0.266, 0.2203, 0.8885], ["H", "2i", 0.0699, 0.1659, 0.4429], ["H", "2i", 0.1277, 0.6384, 0.3523], ["H", "2i", 0.3613, 0.1163, 0.277], ["H", "2i", 0.4056, 0.6707, 0.8759], ["H", "2i", 0.4107, 0.21, 0.8282], ["O", "2i", 0.1936, 0.2768, 0.6106], ["O", "2i", 0.3079, 0.6766, 0.1212], ["O", "2i", 0.3078, 0.1833, 0.0199], ["Br", "2i", 0.4062, 0.7187, 0.5767]], "relaxed_in": "r²SCAN+rVV10", "starting_structure": "a measured one from the Crystallography Open Database"}, "ground_state": {"method": "r²SCAN+rVV10", "program": "our DFT code", "energy_above_hull_meV_per_atom": 308, "magnetic_order": "none"}, "notes_on_the_results": {"notes": ["What a shell has below the lowest energy that is counted, as in the 2s bands of N, O and F, is left out, so its count can be short. That limit may run through a band here, so the marks and centres of H 1s may depend on it."]}, "run_times": {"this_property": ["Our DFT code, r²SCAN+rVV10 single point with density of states (38 atoms, 48 k-points, 486-point k-mesh for the density of states): 1.9 min on 16 vCPUs (Intel Xeon)."]}}